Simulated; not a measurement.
{"material": "amorphous Ga₂O₃ on GaSb", "family": "amorphous insulators on silicon, germanium and other cubic channels", "design": {"channel": "GaSb", "host": "Ga", "guest": null, "share": 0.3, "nitrogen": 0}, "what": "one periodic stack of amorphous Ga₂O₃ and GaSb(001), with two interfaces", "formula": "Ga122O123Sb40", "method": "A stack is periodic, with two abrupt interfaces on GaSb(001), and has no native oxide, interlayer, hydrogen or fixed charge. Both of the channel's faces end in Ga. The insulator has just enough extra anions to take the electrons of the faces' cut bonds. The insulator was melted and quenched between the faces by the learned potential PET-MAD, with every mass set to 25 u, under restraints that keep the channel whole, its back bonds free of anions, the anions apart and the film unpolarised. Then r²SCAN relaxed it for up to about eight steps at one k-point, with the channel's inner planes held, and lined up the two sides by the potentials at their atoms. The insulator's edges are medians over 6 cells of the glass alone, which PET-MAD quenched and r²SCAN relaxed. They are from PBE0 with 1/ε∞ of exact exchange, in one snapshot of PET-MAD's zero-point and 300 K vibrations. The channel's edges are HSE06's at r²SCAN's lattice, with the valence edge raised as spin–orbit coupling raises r²SCAN's. The code is our DFT code, but for the channel's lattice and spin–orbit shift and the glass's ε∞, which are VASP's.", "check_against_measurements": {"summary": "This method failed its check, against internal photoemission from one group on 12 channels and photoemission from seven groups on silicon. Between channels, a change in the insulator's conduction edge over the channel's valence edge was 0.68 eV off (root mean square), where 0.5 was allowed and predicting no change gives 0.70. A change of insulator was 0.69 eV off for electrons, against 0.64, and 0.87 for holes, against 0.92. Without silica, both were about twice as far off as predicting no change. Against internal photoemission, the conduction edges of insulators other than silica lay 0.5 eV too low on silicon, on average, and 0.5 eV too high on germanium. Barriers for holes were 0.7 eV too high on average, and Al₂O₃'s and HfO₂'s on silicon 0.9 to 2.3 eV too high. Nine of the alloy channels weren't compared, SiGe among them. The channel's gap, which the barrier for electrons subtracts, is unchecked, as are the density, the permittivity and the bonds.", "properties": {}}, "caveats": ["The potential feels no long-range field, and it sets where the ions near the interface end up, and so the interface's dipole. Melting eight pairs again in r²SCAN moved their mean barriers by up to 0.7 eV, and the standard errors leave that out.", "A stack has a gap if r²SCAN gives it over 0.3 eV at its one k-point. The others are averaged in, and the mean is unsound if they are the majority.", "By our own rule, a cell is partly crystallised if its cations' strongest Bragg peak is over half a perfect crystal's. Glassy ones have 0.15 to 0.4 of it, and some lie between.", "The hybrid's gaps of these glasses can miss those of real films by about 2 eV either way. Silica's is 9.9 eV against a measured 8.9 (Afanas'ev and Stesmans, 2000)."], "this_stack": {"electron_barrier_ev": 0.316, "hole_barrier_ev": 3.854, "r2scan_gap_at_one_k_point_ev": 0.72}, "mean_of_all_stacks": {"electron_barrier_ev": -0.024, "hole_barrier_ev": 4.194, "percent_with_a_gap": 70.0}, "partly_crystallised": false, "strongest_bragg_peak_of_the_cations": 0.114, "mean_atom_of_the_channel_faces": {"bonds_to_insulator_anions": 2.062, "bonds_to_insulator_cations": 0.062, "bonds_along_the_face": 0.0, "share_with_under_four_bonds": 0.0}, "largest_force_left_ev_angstrom": 0.041, "quench_ps": 14.4, "structure_from_learned_potential": {"lattice_angstrom": [[12.272, 0.0, 0.0], [0.0, 12.272, 0.0], [0.0, 0.0, 34.329]], "sites_fractional": [["Ga", 0.9612, 0.98, 0.4568], ["Ga", 0.2811, 0.2804, 0.4523], ["Ga", 0.0648, 0.5599, 0.4491], ["Ga", 0.2677, 0.7555, 0.4413], ["Ga", 0.5322, 0.0036, 0.4557], ["Ga", 0.7202, 0.2345, 0.4527], ["Ga", 0.5339, 0.5375, 0.4372], ["Ga", 0.7541, 0.7518, 0.4471], ["Sb", 0.1396, 0.3882, 0.4064], ["Sb", 0.3834, 0.1232, 0.4096], ["Sb", 0.1229, 0.8874, 0.4075], ["Sb", 0.3793, 0.6269, 0.3955], ["Sb", 0.6289, 0.3727, 0.4019], ["Sb", 0.8698, 0.1267, 0.408], ["Sb", 0.6327, 0.881, 0.4027], ["Sb", 0.8918, 0.6307, 0.4056], ["Ga", 0.0026, 0.2537, 0.3618], ["Ga", 0.2521, 0.0054, 0.3612], ["Ga", 0.0062, 0.7584, 0.3595], ["Ga", 0.2522, 0.5001, 0.3555], ["Ga", 0.4985, 0.2476, 0.3595], ["Ga", 0.7545, 0.0056, 0.3581], ["Ga", 0.5063, 0.7577, 0.3568], ["Ga", 0.7594, 0.5027, 0.36], ["Sb", 0.125, 0.125, 0.3128], ["Sb", 0.375, 0.375, 0.3128], ["Sb", 0.125, 0.625, 0.3128], ["Sb", 0.375, 0.875, 0.3128], ["Sb", 0.625, 0.125, 0.3128], ["Sb", 0.875, 0.375, 0.3128], ["Sb", 0.625, 0.625, 0.3128], ["Sb", 0.875, 0.875, 0.3128], ["Ga", 0.0, 0.0, 0.2681], ["Ga", 0.25, 0.25, 0.2681], ["Ga", 0.0, 0.5, 0.2681], ["Ga", 0.25, 0.75, 0.2681], ["Ga", 0.5, 0.0, 0.2681], ["Ga", 0.75, 0.25, 0.2681], ["Ga", 0.5, 0.5, 0.2681], ["Ga", 0.75, 0.75, 0.2681], ["Sb", 0.125, 0.375, 0.2234], ["Sb", 0.375, 0.125, 0.2234], ["Sb", 0.125, 0.875, 0.2234], ["Sb", 0.375, 0.625, 0.2234], ["Sb", 0.625, 0.375, 0.2234], ["Sb", 0.875, 0.125, 0.2234], ["Sb", 0.625, 0.875, 0.2234], ["Sb", 0.875, 0.625, 0.2234], ["Ga", 0.0, 0.25, 0.1787], ["Ga", 0.25, 0.0, 0.1787], ["Ga", 0.0, 0.75, 0.1787], ["Ga", 0.25, 0.5, 0.1787], ["Ga", 0.5, 0.25, 0.1787], ["Ga", 0.75, 0.0, 0.1787], ["Ga", 0.5, 0.75, 0.1787], ["Ga", 0.75, 0.5, 0.1787], ["Sb", 0.125, 0.125, 0.1341], ["Sb", 0.375, 0.375, 0.1341], ["Sb", 0.125, 0.625, 0.1341], ["Sb", 0.375, 0.875, 0.1341], ["Sb", 0.625, 0.125, 0.1341], ["Sb", 0.875, 0.375, 0.1341], ["Sb", 0.625, 0.625, 0.1341], ["Sb", 0.875, 0.875, 0.1341], ["Ga", 0.995, 0.9981, 0.0888], ["Ga", 0.2544, 0.2488, 0.0892], ["Ga", 0.0059, 0.4933, 0.088], ["Ga", 0.2534, 0.7455, 0.0876], ["Ga", 0.5031, 0.9978, 0.0874], ["Ga", 0.7533, 0.2439, 0.0875], ["Ga", 0.4991, 0.5007, 0.0892], ["Ga", 0.7556, 0.7432, 0.0889], ["Sb", 0.1378, 0.3747, 0.042], ["Sb", 0.3736, 0.1221, 0.0437], ["Sb", 0.1108, 0.8583, 0.0477], ["Sb", 0.3775, 0.6166, 0.0406], ["Sb", 0.6261, 0.3766, 0.0459], ["Sb", 0.8665, 0.1087, 0.0405], ["Sb", 0.6264, 0.8589, 0.0436], ["Sb", 0.8699, 0.6058, 0.0431], ["Ga", 0.0341, 0.2111, 0.0084], ["Ga", 0.2218, 0.0005, 0.0078], ["Ga", 0.9855, 0.7327, 0.9989], ["Ga", 0.2799, 0.4765, 0.9902], ["Ga", 0.4764, 0.2789, 0.0038], ["Ga", 0.7697, 0.9388, 0.9937], ["Ga", 0.5371, 0.7036, 0.9976], ["Ga", 0.7287, 0.5057, 0.994], ["O", 0.8986, 0.6915, 0.5493], ["O", 0.6957, 0.8485, 0.6288], ["Ga", 0.8123, 0.1221, 0.8984], ["Ga", 0.4955, 0.9568, 0.7909], ["Ga", 0.8269, 0.6585, 0.7319], ["O", 0.1042, 0.8948, 0.6888], ["O", 0.7113, 0.5272, 0.5358], ["O", 0.4144, 0.2274, 0.8889], ["O", 0.9027, 0.8623, 0.9837], ["O", 0.7818, 0.9368, 0.5472], ["Ga", 0.0359, 0.5778, 0.9144], ["O", 0.4223, 0.4944, 0.5687], ["O", 0.5467, 0.2802, 0.9546], ["Ga", 0.2573, 0.4111, 0.7364], ["O", 0.1794, 0.5304, 0.716], ["Ga", 0.2859, 0.4403, 0.5892], ["Ga", 0.426, 0.8048, 0.5137], ["Ga", 0.116, 0.3481, 0.8903], ["O", 0.7722, 0.6144, 0.7879], ["O", 0.0384, 0.5394, 0.5006], ["O", 0.1825, 0.6523, 0.4689], ["Ga", 0.0619, 0.028, 0.706], ["Ga", 0.9089, 0.3029, 0.5812], ["Ga", 0.1327, 0.4413, 0.8042], ["O", 0.833, 0.0944, 0.7946], ["O", 0.7154, 0.1177, 0.6408], ["Ga", 0.8045, 0.1464, 0.6851], ["O", 0.4163, 0.1499, 0.6742], ["O", 0.9425, 0.6047, 0.8653], ["Ga", 0.6576, 0.5748, 0.6486], ["Ga", 0.7246, 0.1744, 0.5901], ["O", 0.3744, 0.6192, 0.854], ["O", 0.0292, 0.0471, 0.5997], ["O", 0.2378, 0.1947, 0.8182], ["O", 0.2814, 0.5116, 0.6341], ["Ga", 0.5481, 0.4467, 0.7145], ["O", 0.7773, 0.4215, 0.95], ["Ga", 0.4482, 0.9681, 0.7089], ["O", 0.9007, 0.823, 0.9001], ["Ga", 0.2504, 0.6011, 0.6725], ["O", 0.9529, 0.7375, 0.6276], ["Ga", 0.9423, 0.8782, 0.8497], ["O", 0.8167, 0.9868, 0.863], ["Ga", 0.6231, 0.572, 0.7804], ["Ga", 0.0073, 0.7591, 0.5793], ["Ga", 0.3867, 0.5382, 0.807], ["Ga", 0.1361, 0.1068, 0.8461], ["Ga", 0.5052, 0.2025, 0.773], ["Ga", 0.0741, 0.1668, 0.5163], ["O", 0.0488, 0.3881, 0.8431], ["O", 0.461, 0.2815, 0.8168], ["O", 0.6415, 0.6356, 0.4509], ["O", 0.1014, 0.948, 0.9228], ["Ga", 0.451, 0.4249, 0.5219], ["O", 0.2591, 0.3853, 0.8772], ["O", 0.9451, 0.1023, 0.6801], ["O", 0.6451, 0.9382, 0.8006], ["O", 0.6284, 0.1108, 0.5568], ["Ga", 0.3913, 0.9901, 0.865], ["Ga", 0.982, 0.0579, 0.7856], ["Ga", 0.812, 0.4056, 0.7441], ["O", 0.5337, 0.9249, 0.667], ["O", 0.3392, 0.7153, 0.6927], ["O", 0.5637, 0.3273, 0.5326], ["O", 0.4388, 0.9603, 0.9148], ["Ga", 0.7583, 0.8646, 0.8909], ["O", 0.4517, 0.4744, 0.9014], ["O", 0.3318, 0.8966, 0.544], ["O", 0.1501, 0.1178, 0.6668], ["Ga", 0.8529, 0.8176, 0.5217], ["O", 0.974, 0.0631, 0.5039], ["O", 0.7697, 0.6135, 0.6144], ["Ga", 0.5328, 0.8162, 0.6237], ["Ga", 0.6739, 0.974, 0.6577], ["O", 0.3842, 0.8205, 0.4639], ["Ga", 0.9637, 0.906, 0.9374], ["O", 0.1112, 0.0883, 0.7525], ["Ga", 0.6745, 0.3161, 0.9304], ["Ga", 0.4309, 0.34, 0.9248], ["O", 0.5339, 0.9335, 0.5857], ["O", 0.6977, 0.5656, 0.8704], ["O", 0.2895, 0.2961, 0.581], ["O", 0.3868, 0.7593, 0.608], ["O", 0.482, 0.0717, 0.8349], ["O", 0.6399, 0.1754, 0.7966], ["Ga", 0.567, 0.8834, 0.9255], ["Ga", 0.4517, 0.641, 0.579], ["Ga", 0.6364, 0.9579, 0.5457], ["O", 0.6037, 0.1399, 0.4727], ["Ga", 0.8065, 0.6245, 0.8429], ["O", 0.862, 0.1482, 0.5724], ["Ga", 0.8279, 0.5717, 0.568], ["Ga", 0.2879, 0.2197, 0.5362], ["Ga", 0.0467, 0.5726, 0.7369], ["O", 0.284, 0.439, 0.7938], ["O", 0.9057, 0.5114, 0.7313], ["Ga", 0.2937, 0.0855, 0.6573], ["O", 0.8395, 0.333, 0.7928], ["O", 0.2397, 0.0001, 0.8631], ["O", 0.5826, 0.7111, 0.8063], ["O", 0.531, 0.2882, 0.7304], ["Ga", 0.0618, 0.1124, 0.9343], ["O", 0.0177, 0.2891, 0.5406], ["Ga", 0.2665, 0.7873, 0.5757], ["O", 0.8724, 0.849, 0.6786], ["O", 0.1519, 0.5826, 0.8773], ["O", 0.2448, 0.536, 0.9441], ["O", 0.3672, 0.6719, 0.7826], ["O", 0.0818, 0.58, 0.7918], ["O", 0.4127, 0.1265, 0.5344], ["O", 0.6213, 0.8275, 0.8808], ["O", 0.1376, 0.7104, 0.5624], ["Ga", 0.4415, 0.735, 0.8264], ["O", 0.7302, 0.7482, 0.501], ["O", 0.7512, 0.3224, 0.5819], ["O", 0.5371, 0.9357, 0.5053], ["O", 0.7697, 0.7973, 0.75], ["O", 0.1134, 0.3591, 0.76], ["Ga", 0.404, 0.2714, 0.7018], ["O", 0.5303, 0.5942, 0.7363], ["O", 0.9266, 0.4576, 0.5697], ["O", 0.6093, 0.4485, 0.6668], ["Ga", 0.3015, 0.5441, 0.8948], ["O", 0.4643, 0.0641, 0.7533], ["O", 0.3643, 0.3543, 0.9747], ["Ga", 0.7125, 0.0501, 0.8266], ["O", 0.7932, 0.2576, 0.7221], ["O", 0.6363, 0.6102, 0.9779], ["O", 0.7456, 0.6569, 0.6858], ["O", 0.472, 0.8562, 0.7459], ["O", 0.4879, 0.7833, 0.9546], ["O", 0.3642, 0.3251, 0.4968], ["Ga", 0.7656, 0.2108, 0.7722], ["O", 0.3862, 0.4252, 0.7061], ["O", 0.9778, 0.6995, 0.7229], ["Ga", 0.4082, 0.0065, 0.5681], ["O", 0.9211, 0.0516, 0.9294], ["O", 0.7332, 0.0203, 0.7063], ["O", 0.1881, 0.2281, 0.4903], ["O", 0.5108, 0.5279, 0.491], ["Ga", 0.6284, 0.6329, 0.5066], ["Ga", 0.8963, 0.3258, 0.9321], ["Ga", 0.8299, 0.9122, 0.7237], ["Ga", 0.0475, 0.4362, 0.5377], ["Ga", 0.1706, 0.01, 0.588], ["O", 0.9814, 0.8822, 0.5496], ["Ga", 0.921, 0.0184, 0.5571], ["O", 0.1489, 0.7078, 0.6621], ["O", 0.1273, 0.1016, 0.9841], ["O", 0.1215, 0.1915, 0.8925], ["O", 0.2804, 0.787, 0.9015], ["Ga", 0.3519, 0.8486, 0.9414], ["O", 0.7784, 0.2147, 0.9402], ["O", 0.7751, 0.3034, 0.4946], ["O", 0.3147, 0.9536, 0.6847], ["Ga", 0.5767, 0.4829, 0.8676], ["O", 0.2858, 0.2588, 0.7367], ["O", 0.3049, 0.8982, 0.9861], ["O", 0.3266, 0.6829, 0.5369], ["O", 0.0776, 0.7973, 0.8486], ["O", 0.1878, 0.4846, 0.5494], ["O", 0.5339, 0.7157, 0.5392], ["Ga", 0.7028, 0.7984, 0.7979], ["O", 0.8814, 0.8595, 0.4698], ["Ga", 0.9377, 0.2899, 0.8306], ["O", 0.4119, 0.8774, 0.8277], ["Ga", 0.5484, 0.2068, 0.8572], ["Ga", 0.0254, 0.1557, 0.6373], ["O", 0.0167, 0.4273, 0.9208], ["O", 0.0031, 0.2462, 0.9572], ["O", 0.0283, 0.9948, 0.8329], ["O", 0.0332, 0.189, 0.8103], ["O", 0.1883, 0.8744, 0.6116], ["Ga", 0.3333, 0.2803, 0.8456], ["O", 0.1831, 0.1, 0.5456], ["O", 0.7061, 0.931, 0.943], ["O", 0.966, 0.2857, 0.6294], ["O", 0.5549, 0.6626, 0.6228], ["Ga", 0.2342, 0.8348, 0.6664], ["Ga", 0.431, 0.7109, 0.7348], ["O", 0.5294, 0.4956, 0.8152], ["Ga", 0.8038, 0.7464, 0.6436], ["O", 0.6723, 0.4495, 0.7501], ["O", 0.8162, 0.7851, 0.8351], ["Ga", 0.1687, 0.2167, 0.7685], ["Ga", 0.188, 0.6194, 0.5226], ["O", 0.618, 0.3387, 0.8807], ["O", 0.0248, 0.6808, 0.9513], ["O", 0.311, 0.0551, 0.6055], ["O", 0.6725, 0.1249, 0.8723], ["Ga", 0.0684, 0.6505, 0.8395], ["O", 0.8888, 0.2533, 0.8795], ["Ga", 0.545, 0.1839, 0.52], ["Ga", 0.7074, 0.3761, 0.5329], ["O", 0.9536, 0.9648, 0.745], ["Ga", 0.0136, 0.7787, 0.6764], ["Ga", 0.174, 0.8722, 0.8826]]}, "structure_after_r2scan": {"lattice_angstrom": [[12.272, 0.0, 0.0], [0.0, 12.272, 0.0], [0.0, 0.0, 34.329]], "sites_fractional": [["Ga", 0.954, 0.9816, 0.4556], ["Ga", 0.271, 0.2825, 0.4508], ["Ga", 0.0566, 0.5599, 0.4476], ["Ga", 0.26, 0.7549, 0.4395], ["Ga", 0.5239, 0.0077, 0.4534], ["Ga", 0.7138, 0.2368, 0.4515], ["Ga", 0.5268, 0.5375, 0.4358], ["Ga", 0.7467, 0.7517, 0.4454], ["Sb", 0.1348, 0.3916, 0.4052], ["Sb", 0.3763, 0.1251, 0.4096], ["Sb", 0.1174, 0.8895, 0.4077], ["Sb", 0.3752, 0.6294, 0.3944], ["Sb", 0.6239, 0.3741, 0.4012], ["Sb", 0.8642, 0.1288, 0.4078], ["Sb", 0.629, 0.8837, 0.4023], ["Sb", 0.8873, 0.6328, 0.405], ["Ga", 0.0007, 0.2528, 0.3615], ["Ga", 0.2493, 0.0036, 0.3608], ["Ga", 0.0051, 0.7583, 0.3591], ["Ga", 0.2515, 0.4999, 0.3546], ["Ga", 0.4961, 0.2462, 0.3592], ["Ga", 0.7535, 0.0053, 0.3576], ["Ga", 0.506, 0.7583, 0.3564], ["Ga", 0.758, 0.5021, 0.3597], ["Sb", 0.125, 0.125, 0.3128], ["Sb", 0.375, 0.375, 0.3128], ["Sb", 0.125, 0.625, 0.3128], ["Sb", 0.375, 0.875, 0.3128], ["Sb", 0.625, 0.125, 0.3128], ["Sb", 0.875, 0.375, 0.3128], ["Sb", 0.625, 0.625, 0.3128], ["Sb", 0.875, 0.875, 0.3128], ["Ga", 0.0, 0.0, 0.2681], ["Ga", 0.25, 0.25, 0.2681], ["Ga", 0.0, 0.5, 0.2681], ["Ga", 0.25, 0.75, 0.2681], ["Ga", 0.5, 0.0, 0.2681], ["Ga", 0.75, 0.25, 0.2681], ["Ga", 0.5, 0.5, 0.2681], ["Ga", 0.75, 0.75, 0.2681], ["Sb", 0.125, 0.375, 0.2234], ["Sb", 0.375, 0.125, 0.2234], ["Sb", 0.125, 0.875, 0.2234], ["Sb", 0.375, 0.625, 0.2234], ["Sb", 0.625, 0.375, 0.2234], ["Sb", 0.875, 0.125, 0.2234], ["Sb", 0.625, 0.875, 0.2234], ["Sb", 0.875, 0.625, 0.2234], ["Ga", 0.0, 0.25, 0.1787], ["Ga", 0.25, 0.0, 0.1787], ["Ga", 0.0, 0.75, 0.1787], ["Ga", 0.25, 0.5, 0.1787], ["Ga", 0.5, 0.25, 0.1787], ["Ga", 0.75, 0.0, 0.1787], ["Ga", 0.5, 0.75, 0.1787], ["Ga", 0.75, 0.5, 0.1787], ["Sb", 0.125, 0.125, 0.1341], ["Sb", 0.375, 0.375, 0.1341], ["Sb", 0.125, 0.625, 0.1341], ["Sb", 0.375, 0.875, 0.1341], ["Sb", 0.625, 0.125, 0.1341], ["Sb", 0.875, 0.375, 0.1341], ["Sb", 0.625, 0.625, 0.1341], ["Sb", 0.875, 0.875, 0.1341], ["Ga", 0.9911, 0.0015, 0.0899], ["Ga", 0.2537, 0.2501, 0.0892], ["Ga", 0.0014, 0.4969, 0.0881], ["Ga", 0.251, 0.7481, 0.088], ["Ga", 0.501, 0.9998, 0.0874], ["Ga", 0.7505, 0.2463, 0.0875], ["Ga", 0.4971, 0.503, 0.0889], ["Ga", 0.7529, 0.7456, 0.0889], ["Sb", 0.131, 0.3742, 0.042], ["Sb", 0.3715, 0.1245, 0.0422], ["Sb", 0.1092, 0.8656, 0.0486], ["Sb", 0.3733, 0.6192, 0.0394], ["Sb", 0.6248, 0.3799, 0.0445], ["Sb", 0.8622, 0.1094, 0.04], ["Sb", 0.6222, 0.8599, 0.0427], ["Sb", 0.8668, 0.6103, 0.0422], ["Ga", 0.027, 0.2132, 0.0078], ["Ga", 0.2167, 0.0066, 0.0072], ["Ga", 0.9853, 0.7433, 0.0012], ["Ga", 0.2712, 0.4754, 0.9924], ["Ga", 0.4723, 0.2838, 0.0033], ["Ga", 0.765, 0.9437, 0.9935], ["Ga", 0.5315, 0.7068, 0.9967], ["Ga", 0.7241, 0.5128, 0.993], ["O", 0.8873, 0.6945, 0.548], ["O", 0.6832, 0.854, 0.6276], ["Ga", 0.8038, 0.1288, 0.8973], ["Ga", 0.4829, 0.9639, 0.7897], ["Ga", 0.8132, 0.6656, 0.7307], ["O", 0.0923, 0.9, 0.687], ["O", 0.7003, 0.531, 0.5342], ["O", 0.4035, 0.2334, 0.8877], ["O", 0.8969, 0.8656, 0.9827], ["O", 0.7697, 0.9403, 0.5452], ["Ga", 0.0835, 0.572, 0.9292], ["O", 0.4103, 0.4988, 0.5674], ["O", 0.54, 0.2863, 0.9533], ["Ga", 0.2411, 0.4177, 0.735], ["O", 0.1636, 0.5367, 0.7149], ["Ga", 0.275, 0.4439, 0.5881], ["Ga", 0.4171, 0.8099, 0.5118], ["Ga", 0.1056, 0.3497, 0.8891], ["O", 0.7541, 0.6239, 0.7839], ["O", 0.0282, 0.5401, 0.499], ["O", 0.175, 0.651, 0.467], ["Ga", 0.0493, 0.0332, 0.7044], ["Ga", 0.8955, 0.3061, 0.5794], ["Ga", 0.1206, 0.4479, 0.8032], ["O", 0.8212, 0.0975, 0.7923], ["O", 0.7034, 0.1232, 0.6388], ["Ga", 0.7918, 0.1534, 0.6832], ["O", 0.4005, 0.1616, 0.6712], ["O", 0.9204, 0.5941, 0.8558], ["Ga", 0.6453, 0.5815, 0.6472], ["Ga", 0.7107, 0.179, 0.5881], ["O", 0.3637, 0.6231, 0.8517], ["O", 0.0179, 0.0537, 0.5975], ["O", 0.2262, 0.1975, 0.8168], ["O", 0.2637, 0.5129, 0.6334], ["Ga", 0.5341, 0.4525, 0.7131], ["O", 0.7712, 0.4279, 0.9482], ["Ga", 0.4355, 0.9726, 0.7074], ["O", 0.8897, 0.8278, 0.8988], ["Ga", 0.2357, 0.6055, 0.6713], ["O", 0.9411, 0.7412, 0.6262], ["Ga", 0.9319, 0.879, 0.8483], ["O", 0.806, 0.9944, 0.8619], ["Ga", 0.6077, 0.578, 0.7784], ["Ga", 0.9961, 0.7624, 0.5778], ["Ga", 0.3726, 0.5444, 0.8042], ["Ga", 0.1246, 0.1087, 0.8451], ["Ga", 0.4945, 0.2084, 0.771], ["Ga", 0.0627, 0.1705, 0.5148], ["O", 0.0406, 0.3901, 0.8421], ["O", 0.4494, 0.2849, 0.8153], ["O", 0.6342, 0.6361, 0.4492], ["O", 0.0911, 0.952, 0.921], ["Ga", 0.4395, 0.4291, 0.5204], ["O", 0.2474, 0.3903, 0.8741], ["O", 0.9315, 0.1059, 0.6783], ["O", 0.6323, 0.9458, 0.7987], ["O", 0.6152, 0.1142, 0.5551], ["Ga", 0.38, 0.9929, 0.8642], ["Ga", 0.9705, 0.0613, 0.7842], ["Ga", 0.7994, 0.4119, 0.7435], ["O", 0.5208, 0.9322, 0.6651], ["O", 0.3253, 0.7202, 0.6911], ["O", 0.552, 0.3308, 0.5304], ["O", 0.4295, 0.9641, 0.9137], ["Ga", 0.7486, 0.8738, 0.8907], ["O", 0.4381, 0.4786, 0.9003], ["O", 0.3212, 0.9009, 0.5419], ["O", 0.137, 0.1222, 0.6649], ["Ga", 0.8422, 0.8208, 0.5201], ["O", 0.9629, 0.0664, 0.5028], ["O", 0.757, 0.6187, 0.6127], ["Ga", 0.5203, 0.8216, 0.622], ["Ga", 0.6612, 0.9802, 0.656], ["O", 0.3766, 0.8198, 0.462], ["Ga", 0.9546, 0.9099, 0.9363], ["O", 0.0973, 0.096, 0.7505], ["Ga", 0.6671, 0.3246, 0.9291], ["Ga", 0.4233, 0.3434, 0.9245], ["O", 0.5206, 0.9364, 0.5836], ["O", 0.6769, 0.5771, 0.8652], ["O", 0.2775, 0.3, 0.5789], ["O", 0.3742, 0.7637, 0.6065], ["O", 0.4694, 0.0768, 0.834], ["O", 0.6286, 0.1799, 0.7939], ["Ga", 0.5584, 0.8874, 0.925], ["Ga", 0.4401, 0.6464, 0.577], ["Ga", 0.6244, 0.9616, 0.5439], ["O", 0.5959, 0.1429, 0.4709], ["Ga", 0.7903, 0.6314, 0.8388], ["O", 0.8478, 0.1515, 0.5705], ["Ga", 0.8161, 0.5752, 0.5665], ["Ga", 0.2764, 0.2238, 0.534], ["Ga", 0.0337, 0.5809, 0.7379], ["O", 0.2712, 0.4445, 0.7915], ["O", 0.8935, 0.518, 0.7315], ["Ga", 0.2809, 0.0913, 0.6553], ["O", 0.8284, 0.3365, 0.7914], ["O", 0.2283, 0.0017, 0.8611], ["O", 0.5682, 0.7191, 0.8035], ["O", 0.5157, 0.2947, 0.7284], ["Ga", 0.0525, 0.1159, 0.9337], ["O", 0.0072, 0.2922, 0.5399], ["Ga", 0.2551, 0.792, 0.5735], ["O", 0.861, 0.8551, 0.6767], ["O", 0.1451, 0.5881, 0.8786], ["O", 0.2302, 0.5323, 0.9433], ["O", 0.3535, 0.6786, 0.7807], ["O", 0.0758, 0.5878, 0.7918], ["O", 0.401, 0.1305, 0.5322], ["O", 0.612, 0.8373, 0.8792], ["O", 0.126, 0.7172, 0.5594], ["Ga", 0.4289, 0.7404, 0.8247], ["O", 0.7201, 0.7514, 0.4992], ["O", 0.7381, 0.3263, 0.5802], ["O", 0.5268, 0.9392, 0.5031], ["O", 0.7554, 0.8058, 0.7476], ["O", 0.0988, 0.3641, 0.7596], ["Ga", 0.3878, 0.2797, 0.7003], ["O", 0.5158, 0.6001, 0.7343], ["O", 0.9141, 0.4609, 0.5683], ["O", 0.594, 0.4562, 0.6652], ["Ga", 0.294, 0.5429, 0.8918], ["O", 0.4523, 0.07, 0.7514], ["O", 0.358, 0.3595, 0.9741], ["Ga", 0.7021, 0.0554, 0.8253], ["O", 0.7812, 0.2643, 0.7203], ["O", 0.6276, 0.6118, 0.9758], ["O", 0.7339, 0.6627, 0.6843], ["O", 0.4584, 0.8619, 0.7443], ["O", 0.4795, 0.7865, 0.9535], ["O", 0.353, 0.3286, 0.4953], ["Ga", 0.7553, 0.2149, 0.7703], ["O", 0.3715, 0.4333, 0.7051], ["O", 0.9646, 0.7056, 0.7216], ["Ga", 0.3961, 0.0117, 0.5662], ["O", 0.9118, 0.0555, 0.9277], ["O", 0.7213, 0.0267, 0.7042], ["O", 0.1754, 0.233, 0.4884], ["O", 0.5008, 0.5312, 0.4896], ["Ga", 0.618, 0.6366, 0.5048], ["Ga", 0.8898, 0.3336, 0.932], ["Ga", 0.8178, 0.919, 0.7216], ["Ga", 0.0366, 0.4396, 0.5368], ["Ga", 0.1587, 0.0149, 0.5862], ["O", 0.9693, 0.8859, 0.5486], ["Ga", 0.9083, 0.0223, 0.5553], ["O", 0.1364, 0.713, 0.6599], ["O", 0.1204, 0.1057, 0.9828], ["O", 0.1115, 0.1941, 0.8911], ["O", 0.2731, 0.7907, 0.8999], ["Ga", 0.3441, 0.8518, 0.9403], ["O", 0.7685, 0.2209, 0.9384], ["O", 0.7664, 0.3075, 0.4936], ["O", 0.3028, 0.9596, 0.6827], ["Ga", 0.5621, 0.4882, 0.8652], ["O", 0.2691, 0.2656, 0.7344], ["O", 0.2889, 0.8993, 0.9836], ["O", 0.3164, 0.6866, 0.5356], ["O", 0.0652, 0.797, 0.8493], ["O", 0.1757, 0.4899, 0.5491], ["O", 0.5237, 0.7198, 0.5375], ["Ga", 0.6896, 0.8062, 0.7957], ["O", 0.8754, 0.8608, 0.4686], ["Ga", 0.9269, 0.2963, 0.8296], ["O", 0.4001, 0.8829, 0.826], ["Ga", 0.5368, 0.212, 0.856], ["Ga", 0.012, 0.1596, 0.6358], ["O", 0.0187, 0.4325, 0.9221], ["O", 0.9923, 0.2487, 0.9566], ["O", 0.0171, 0.9957, 0.8306], ["O", 0.0202, 0.1918, 0.8097], ["O", 0.1765, 0.8789, 0.6095], ["Ga", 0.322, 0.283, 0.8442], ["O", 0.1726, 0.1027, 0.5434], ["O", 0.698, 0.9347, 0.9424], ["O", 0.9499, 0.288, 0.628], ["O", 0.543, 0.6687, 0.6211], ["Ga", 0.2218, 0.8404, 0.6643], ["Ga", 0.4169, 0.7174, 0.7332], ["O", 0.5144, 0.4997, 0.8126], ["Ga", 0.7921, 0.7519, 0.6418], ["O", 0.6584, 0.4539, 0.7486], ["O", 0.8045, 0.7934, 0.8321], ["Ga", 0.1551, 0.2227, 0.7677], ["Ga", 0.1778, 0.6222, 0.521], ["O", 0.6049, 0.3462, 0.8796], ["O", 0.0336, 0.6881, 0.9548], ["O", 0.2989, 0.059, 0.6038], ["O", 0.6632, 0.1344, 0.8699], ["Ga", 0.0496, 0.6484, 0.8427], ["O", 0.8809, 0.261, 0.8788], ["Ga", 0.5336, 0.1874, 0.5176], ["Ga", 0.6953, 0.3801, 0.5311], ["O", 0.9419, 0.9698, 0.743], ["Ga", 0.0017, 0.7834, 0.6749], ["Ga", 0.1634, 0.8737, 0.8819]]}, "definitions": "The barrier for holes is the channel's valence edge less the insulator's, and that for electrons is the insulator's conduction edge less the channel's. By our own rule, the glass's valence edge passes over one filled level for every 20 anions, which in oxides usually puts it 0.2 to 0.7 eV under the highest, and with nitrogen can put it further. Its conduction edge passes over up to as many empty levels that are spread over fewer than ten atoms.", "run_times": ["r²SCAN and HSE06 on the channel's crystal in our DFT code (8 atoms): 64 s on 16 vCPUs (AMD EPYC).", "melt, quench and vibrations of the glass with PET-MAD, 6 runs (125 atoms): 2,142 to 2,286 s each on 4 vCPUs (AMD EPYC).", "r²SCAN relaxation of the glass in our DFT code, 6 runs (125 atoms): 135 to 645 s each on 16 vCPUs (AMD EPYC, Intel Xeon).", "levels of the glass in our DFT code, once with HSE06 and twice with dielectric-dependent PBE0, 6 runs (125 atoms): 434 to 827 s each on 16 vCPUs (AMD EPYC).", "melt and quench of the insulator on the channel with PET-MAD, 10 runs (285 atoms): 705 to 1,289 s each on 16 vCPUs (AMD EPYC, Intel Xeon).", "r²SCAN relaxation of the stack in our DFT code, 10 runs (285 atoms): 367 to 1,339 s each on 16 vCPUs (AMD EPYC, Intel Xeon)."]}